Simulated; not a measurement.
{"formula": "AuGaBrCl3", "space_group": "P1", "property": "spin–orbit splittings at the band edges", "method": {"name": "r²SCAN with spin–orbit coupling", "program": "dft", "known_error": "In our tests on 11 semiconductors with no atom heavier than tellurium, r²SCAN's split-off energies were typically 5% under the measured ones (in Carrier and Wei, arXiv:cond-mat/0403409), while its gaps are usually too narrow, and its spin splittings have had only one test against measurement (Sakano et al., arXiv:1205.3005)."}, "notes": ["The bands, and so the gap, were made self-consistent with spin–orbit coupling, with no atom moved.", "Coordinates of k are in the reciprocal axes of the conventional cell.", "The remaining notes are on the crystal's structure and ground state.", "In our tests on compounds of Rh, Ir, Pd, Pt or Au with oxygen or a halogen, the gap in r²SCAN+rVV10 was typically 30 to 50% narrower than HSE06's, which may itself be too wide.", "With spin–orbit coupling a gap in r²SCAN+rVV10 is usually too narrow, so it needn't be nearer the real one than the gap without."], "caution": "The crystal's structure or ground state is in some doubt; see the notes after the results.", "values": {"r²SCAN_gap_without_the_coupling_eV": 2.84, "r²SCAN_gap_with_the_coupling_eV": 2.72, "valence_top_at": "near k = (−0.26, 0.26, 0.5)", "conduction_bottom_at": "Γ", "valence_spin_splitting_meV": 15, "conduction_spin_splitting_meV": 0, "conduction_spin_splitting_coefficient_α_eV_Å": 0.07}, "structure": {"cell": {"a": 5.142, "b": 6.087, "c": 6.602, "alpha": 114.64, "beta": 110.67, "gamma": 94.09}, "sites": [["Au", "1a", 0, 0, 0], ["Ga", "1a", 0.1434, 0.6527, 0.3009], ["Br", "1a", 0.725, 0.3084, 0.0101], ["Cl", "1a", 0.0245, 0.975, 0.5081], ["Cl", "1a", 0.2831, 0.7264, 0.0401], ["Cl", "1a", 0.4669, 0.538, 0.5163]], "relaxed_in": "r²SCAN+rVV10", "starting_structure": "a calculated one from the Open Quantum Materials Database"}, "ground_state": {"method": "r²SCAN+rVV10", "program": "dft", "energy_above_hull_meV_per_atom": 61, "magnetic_order": "none"}, "notes_on_the_results": {"notes": ["Without the coupling, neither edge is a threefold level that lies clear of the other bands, so no split-off energy is given.", "Spins at the valence edge: the band's two branches lie 15 meV apart, with their spins along [2 3 −3]. The edge is a valley away from the k-points at which time reversal makes them meet, so it has no linear coefficient. Of such points the band comes nearest to the edge at the zone-boundary point k = (0.5, 0.5, −0.5), 116 meV lower, near which its branches part by 2αk, with α of 0.17 eV Å roughly along [0 3 1], 0.09 roughly along [1 1 3], and next to nothing at right angles to both.", "Spins at the conduction edge: the band's two branches lie within 1 meV of each other. Near Γ they part by 2αk, with a linear coefficient α of 0.07 eV Å roughly along [1 3 1], 0.05 roughly along [0 1 3], and next to nothing at right angles to both. The spins mix Rashba's pattern with a radial one. Their component along any one axis makes up at most 61% of their squared length, with each direction of k weighted by its splitting squared. Rashba's pattern makes up 76% of the spins' squared length, with the same weights.", "The remaining notes are on the crystal's structure and ground state.", "The crystal's relaxation moved far from the starting structure."]}, "run_times": {"this_property": ["r²SCAN single point, 2 runs (6 atoms): 22 s (64 k-points) and 57 s (252 k-points) on 4 vCPUs (Intel Xeon).", "r²SCAN single point with band energies (6 atoms, 64 k-points, bands at 203 k-points): 10 s on 16 vCPUs (Intel Xeon).", "r²SCAN single point with band energies, 2 runs (6 atoms, 64 k-points): 27 s (bands at 30 k-points) and 35 s (bands at 66 k-points) on 4 vCPUs (Intel Xeon).", "r²SCAN+SOC single point with band energies (6 atoms, 64 k-points, with a search for the band edges over many further k-points): 41 s on 16 vCPUs (Intel Xeon).", "Together these used 23 vCPU-minutes."]}}